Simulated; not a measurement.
{"formula": "KBaRu2O8", "space_group": "C2/m", "property": "band gap", "method": {"name": "HSE06, without phonons or spin–orbit coupling", "program": "dft", "known_error": "In our tests HSE06 and r²SCAN disagreed on which magnets are half-metals, as on Co₂MnSi and Co₂FeSi, and we have no test of one spin's gap against measurement."}, "notes": ["HSE06 exaggerates a metal's splitting of the spins, and can make a half-metal of one that really has no such gap, or no moments.", "The calculation keeps the crystal's symmetry, so it could miss a gap that needs orbitals or charges to order, or atoms to pair.", "Spin–orbit coupling, which is left out, can open a gap in a partly filled 4d or 5d shell.", "An atomic sphere holds only a third to three quarters of a 4d or 5d ion's spin.", "The remaining notes are on the crystal's structure and ground state.", "Without a U, r²SCAN can turn an insulating oxide or halide with moments into a metal.", "r²SCAN can give a metal moments that are too large, or that the real one lacks, and can choose the wrong order."], "caution": "The crystal's structure or ground state is in some doubt; see the notes after the results.", "structure": {"cell": {"a": 10.522, "b": 6.726, "c": 6.679, "beta": 110.34}, "sites": [["K", "2a", 0, 0, 0], ["Ba", "2d", 0, 0.5, 0.5], ["Ru", "4i", 0.2127, 0, 0.69], ["O", "4i", 0.1882, 0, 0.4172], ["O", "4i", 0.3878, 0, 0.8131], ["O", "8j", 0.1344, 0.2061, 0.7575]], "relaxed_in": "r²SCAN", "starting_structure": "a calculated one from the Alexandria database"}, "values": {"band_gap_eV": 0.0, "gap_of_one_spin_eV": 4.03, "sizes_of_the_largest_moments_within_atomic_spheres_μB": {"Ru": 0.62, "O": 0.14}}, "ground_state": {"method": "r²SCAN", "program": "dft", "energy_above_hull_meV_per_atom": 66, "band_gap_eV": 0.0, "magnetic_order": "ferromagnetic", "kind_of_order_is_decided_in_this_method": false}, "notes_on_the_results": {"notes": ["The bands touch, cross or nearly do, so any gap is under 0.05 eV.", "The band edges aren't followed once the gap has closed, so how far the bands overlap or have crossed is unknown.", "It is a half-metal in HSE06: the minority spin has a gap of 4.03 eV, with the Fermi level about 2.6 eV above the gap's lower edge.", "In r²SCAN it is a half-metal too.", "The remaining notes are on the crystal's structure and ground state.", "The magnetic order is undecided, since the lowest states are too close to rank with confidence.", "The ground state's Fermi level lies about 0.2 eV below a gap of about 0.6 eV, with 1 hole between them for every 12 atoms.", "The ground state leaves out spin–orbit coupling, which is strong on Ru, and can change or remove the moments, and with them the order and any gap."]}, "run_times": {"this_property": ["HSE06 single point with band energies, 2 runs (12 atoms, 75 k-points, bands at 13 k-points, spin-polarised): 71 to 76 s each on 16 vCPUs (Intel Xeon).", "PBEsol+U single point, 4 runs (12 atoms, 16 k-points, spin-polarised): 6 to 17 s each on 4 vCPUs (Intel Xeon), summing to 39 s.", "PBEsol+U search for the lowest filling of the orbitals (12 atoms, 16 k-points, spin-polarised, light settings): 89 s on 4 vCPUs (Intel Xeon).", "Together these used 48 vCPU-minutes."]}}